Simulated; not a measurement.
{"formula": "Ba2Sr13", "space_group": "P-1", "property": "vacancy", "of": {"defect": "Sr vacancy", "site": ["Sr", "1a", 0, 0, 0], "charge": 0}, "method": {"name": "r²SCAN supercell, relaxed in a fixed cell", "program": "dft", "known_error": "In 25 pure metals the vacancy's energy was 0.3 eV from the measured one on average and up to 1.1 eV off; no alloy or metallic compound was checked, and of magnetic compounds only two oxides, whose O vacancies were 0.3 and 0.9 eV too high."}, "notes": ["It is in a supercell of 60 atoms that repeats every 14.3 Å.", "Its cell was run without spin, so no moment was looked for.", "In the compound the chemical potential of Sr is at most its element's, and wherever it is lower, the vacancy costs less by as much.", "An element's sites are numbered in the order in which the structure lists them."], "caution": "The crystal's structure or ground state is in some doubt; see the notes after the results.", "values": {"formation_energy_with_its_atom_put_in_its_element_eV": 0.86, "the_same_with_no_atom_moved_eV": 1.06, "element_as": "fcc Sr (space group Fm-3m, ferromagnetic in r²SCAN, unlike the real metal; the moments lower that metal by about 8 meV per Sr atom)", "change_of_net_moment_muB": null}, "structure": {"cell": {"a": 8.029, "b": 10.789, "c": 10.854, "alpha": 66.57, "beta": 82, "gamma": 82.09}, "sites": [["Ba", "2i", 0.0671, 0.3988, 0.7367], ["Sr", "1a", 0, 0, 0], ["Sr", "2i", 0.1348, 0.8008, 0.4666], ["Sr", "2i", 0.1993, 0.1993, 0.2004], ["Sr", "2i", 0.2705, 0.6005, 0.9327], ["Sr", "2i", 0.3322, 0.9994, 0.6668], ["Sr", "2i", 0.4019, 0.3991, 0.3998], ["Sr", "2i", 0.4638, 0.8015, 0.1325]], "relaxed_in": "r²SCAN", "starting_structure": "a calculated one from the Alexandria database"}, "ground_state": {"method": "r²SCAN", "program": "dft", "energy_above_hull_meV_per_atom": 24, "magnetic_order": "none", "kind_of_order_is_decided_in_this_method": false}, "notes_on_the_results": {"notes": ["Of the sites that DFT relaxed, the cheapest is Sr1.", "Relaxing moves the nearest atoms: 12 Sr by between 0.24 Å inwards and 0.20 Å outwards; 2 Ba by 0.34 Å inwards.", "A learned potential (PET-OMat) gave DFT its first guesses, and found no other low minimum by pushing the atoms around this vacancy. From the undistorted crystal, DFT reached the same energy. Also relaxed: Sr4, at the same energy (its largest move is Sr's 0.41 Å); Sr2, 0.01 eV higher (its largest move is Ba's 0.34 Å); Sr6, 0.06 eV higher (its largest move is Sr's 0.30 Å); Sr7, 0.06 eV higher; Sr5, 0.07 eV higher; Sr3, 0.12 eV higher.", "The remaining notes are on the crystal's structure and ground state.", "A rougher run with a net moment of 2 μB held in the primitive cell lay 24 meV per atom lower, so a state with moments probably lies lower."]}, "run_times": {"this_property": ["The learned potential PET-OMat, relaxations of a supercell with a vacancy (59 atoms, 7 defect positions): 43 s on 16 vCPUs (Intel Xeon).", "r²SCAN relaxation in a fixed cell, 15 runs (8 k-points): from 54 s to 3.0 min (both of those: 59 atoms, 4 steps) on 16 vCPUs, summing to 26 min.", "r²SCAN single point, 16 runs: from 11 s (15 atoms, 32 k-points) to 5.3 min (59 atoms, 48 k-points) on 16 vCPUs, summing to 38 min.", "Together these used 17 vCPU-hours.", "Its runs, timed or not, include those on the perfect crystal, but not any shared ones behind its element's energy."]}}